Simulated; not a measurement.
{"formula": "EuSe", "space_group": "Fm-3m", "property": "the optical frequencies, with the atoms that move in each", "method": {"name": "lattice dynamics at Γ, starting from the crystal as relaxed in revPBE", "program": "our DFT code", "run_in": "revPBE", "as_run": ["Our DFT code calculated the vibrations at Γ by perturbation theory in revPBE, for the relaxed crystal, in its magnetic order."], "in_general": "The harmonic frequencies at the zone centre of the primitive cell are calculated in the ground state's own method and magnetic order, for a metal or an insulator. They leave out the longitudinal shift, anharmonicity and the rest of the zone, so they can't show that a crystal is stable. Against 15 or more crystals' measurements, r²SCAN's and HSE06's highest frequency was typically 2 or 3% off, more if soft. Our DFT code gives the force constants, or VASP the forces on displaced atoms, from which our own scripts take them. The scripts impose the crystal's symmetry and the acoustic sum rule, and find the modes.", "caveats": ["The ground state's runs didn't search the filling of the open d or f shell, so a state of lower energy, perhaps with a gap, may have been missed."]}, "notes": ["Our DFT code calculated the vibrations at Γ by perturbation theory in revPBE, for the relaxed crystal, in its magnetic order."], "structure": {"cell": {"a": 6.186}, "sites": [["Eu", "4a", 0, 0, 0], ["Se", "4b", 0.5, 0.5, 0.5]], "relaxed_in": "revPBE", "starting_structure": "a measured one from the Crystallography Open Database"}, "values": {"lowest_optical_vibration_at_Γ_in_cm⁻¹": 123, "highest_vibration_at_Γ_without_the_longitudinal_shift_in_cm⁻¹": 123}, "notes_on_the_results": {"notes": ["Optical vibrations at Γ in cm⁻¹: 123 (×3). Its kinetic energy is 66% Se and 34% Eu.", "Each element's frequency in cm⁻¹, if one of its atoms moved in every primitive cell, all in step, with the other atoms held, as a root mean square over sites and directions: Eu 72 and Se 99. The root mean square of all the frequencies at Γ, with the three acoustic ones as zero, is 87 cm⁻¹."]}, "run_times": {"this_calculation": ["Our DFT code, revPBE DFPT Γ-point phonons with their ground state (2 atoms, 15×15×15 k-mesh, spin-polarised): 56 s on 16 vCPUs (AMD EPYC)."]}}